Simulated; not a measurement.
{"material": "amorphous Sn₇₃W₁₆In₁₁ oxide", "family": "amorphous oxide semiconductors", "design": {"base": "Sn", "second": "In", "second_percent": 11, "third": "W", "third_percent": 16, "fourth": null, "fourth_percent": 0}, "nominal_atomic_percent": {"In": 3.54, "O": 67.79, "Sn": 23.51, "W": 5.15}, "method": "One cell of this glass, which learned potentials quenched from the melt and DFT then relaxed. One cell's values scatter about the glass's. Springs kept the hot anions from pairing. So fast a quench leaves more disorder than a real glass has, and the composition may really crystallise or unmix. VASP then calculated the cells in r²SCAN+rVV10 at one k-point, without spin. A cell counts as relaxed if no force is over 0.15 eV/Å. A learned potential proposes how the ions follow a strain or a field, and directions in which it slides are pinned. That can leave one cell's modulus a fifth too high. The moduli are Voigt's averages, an upper bound. Neighbours are counted within 1.32 times the cation's usual distance to its three nearest anions, and their means are over the cations. The mean bond length averages each kind of bond's median. The formation energy is from the elements' crystals and molecules, whose runs had their own cutoff and k-meshes, with no correction. The electrons' responses are plain r²SCAN's. ε∞ is from our DFT code, by perturbation theory on a 3×3×3 mesh, with the cells as VASP had relaxed them. The ions' part of κ is VASP's, with Born charges from a finite field at one k-point. The spectrum is VASP's, of independent electrons on a 3×3×3 mesh, with the empty bands raised by HSE06's shift. Tauc's line is fitted where α is 30,000 to 200,000 per cm, and no gap is given where it ends well below the cells' lowest transitions. The index is at 633 nm, from our DFT code's ε∞, with that spectrum's dispersion.", "check_against_measurements": {"summary": "Against measurements on dense films and bulk glasses of oxides and oxynitrides, this method's mean error, and its root-mean-square error in a change, were: density 1% low and 5% (45 cases); Young's modulus 18% low and 21% (29 cases); index 1% high and 3% (34 cases); dielectric constant κ 3% low and 37% (76 cases); Tauc gap 13% low and 23% (31 cases, and 1 with no value). Over amorphous materials of all sorts, they were 1% high and 2% for 50 bond lengths, and 1% high and 13% for 53 coordination numbers. No formation energy or thermal conductivity was compared. Those cases had ε∞ from VASP's finite field at one k-point, so the index and κ with our DFT code's ε∞ haven't been compared with measurements.", "properties": {"density": {"bar": "met", "least_change_taken_as_resolved": "12%"}, "Young's modulus": {"bar": "missed, with an error in a change of 21% (23% among films), against a bar of 11% and 64% for predicting no change", "least_change_taken_as_resolved": "26%"}, "refractive index": {"bar": "missed, with an error in a change of 4.1% among films, against a bar of 3.5% and 19% for predicting no change", "least_change_taken_as_resolved": "7%"}, "dielectric constant κ": {"bar": "missed, with an error in a change of 37% (45% among films), against a bar of 15% and 90% for predicting no change", "least_change_taken_as_resolved": "57%"}, "mean bond length": {"bar": "missed, with an error in a change of 2.7% among films, against a bar of 2% and 22% for predicting no change", "least_change_taken_as_resolved": "4%"}, "mean coordination number": {"bar": "missed, with an error in a change of 13% (15% among films), against a bar of 10% and 69% for predicting no change", "least_change_taken_as_resolved": "17%"}}}, "atoms_in_the_cell": {"In": 4, "O": 69, "Sn": 24, "W": 5}, "density_g_per_cm3": 6.439, "youngs_modulus_gpa": 112.787, "mean_coordination": 5.818, "mean_bond_length_angstrom": 2.051, "formation_energy_ev_per_atom": -1.829, "static_dielectric_constant": 14.526, "refractive_index": 2.08, "tauc_gap_ev": 3.298, "bulk_modulus_gpa": 91.061, "shear_modulus_gpa": 43.595, "electronic_dielectric_constant": 4.136, "hse06_gap_between_levels_at_gamma_ev": 2.976, "failures": [], "structure_from_the_learned_potential": {"cubic_cell_side_angstrom": 11.126, "positions_angstrom": {"In": [[5.675, 4.382, 6.108], [0.386, 7.502, 5.654], [9.591, 5.044, 0.101], [8.941, 7.876, 2.692]], "O": [[3.429, 5.058, 4.519], [0.637, 1.888, 1.173], [2.489, 3.399, 2.303], [10.88, 7.193, 3.48], [5.054, 8.397, 4.054], [4.165, 1.12, 7.987], [3.815, 0.046, 11.003], [2.333, 6.46, 6.469], [3.199, 0.64, 2.515], [10.081, 1.233, 5.579], [8.75, 5.72, 3.426], [10.983, 3.688, 10.371], [8.167, 9.106, 4.126], [5.738, 11.09, 3.451], [4.751, 3.783, 9.746], [0.995, 5.679, 8.314], [10.444, 3.137, 3.373], [3.968, 2.385, 4.331], [5.155, 10.752, 6.246], [2.767, 11.091, 5.158], [8.717, 4.59, 9.073], [5.113, 9.426, 1.676], [9.599, 0.057, 3.036], [0.788, 8.521, 7.504], [9.913, 6.54, 6.886], [6.731, 7.132, 2.294], [10.435, 1.145, 8.544], [1.612, 3.136, 7.679], [6.36, 3.01, 7.874], [7.276, 2.694, 10.169], [2.973, 9.469, 8.932], [3.575, 6.93, 2.782], [2.513, 5.307, 10.957], [10.529, 9.07, 1.545], [6.714, 8.152, 9.12], [6.451, 5.482, 10.403], [2.279, 9.284, 1.636], [10.354, 3.796, 7.207], [1.521, 2.591, 5.209], [0.672, 10.802, 10.229], [9.603, 9.324, 9.5], [0.76, 0.911, 3.394], [6.294, 2.412, 5.648], [8.059, 4.086, 1.113], [3.867, 3.938, 7.044], [1.274, 8.124, 10.277], [4.53, 7.426, 0.275], [0.53, 5.266, 5.121], [9.508, 1.566, 0.67], [10.162, 6.434, 9.724], [11.003, 9.453, 4.639], [4.059, 6.605, 8.85], [6.9, 8.648, 6.568], [6.099, 4.279, 3.93], [5.265, 6.428, 5.882], [5.598, 2.328, 2.13], [7.286, 0.146, 8.461], [5.147, 5.092, 1.573], [6.56, 5.459, 7.763], [6.717, 0.311, 0.696], [3.834, 8.481, 6.806], [9.511, 9.86, 6.989], [9.101, 7.002, 0.809], [1.399, 0.175, 7.345], [7.526, 0.208, 5.337], [2.041, 8.242, 4.491], [8.216, 2.132, 2.826], [0.11, 5.025, 1.513], [2.112, 2.373, 10.26]], "Sn": [[6.642, 1.644, 3.915], [7.907, 9.432, 8.214], [6.165, 1.102, 7.202], [2.318, 7.512, 8.361], [9.412, 10.578, 5.035], [3.649, 7.18, 4.965], [2.381, 9.858, 10.856], [4.242, 3.933, 2.995], [7.517, 2.055, 0.884], [0.062, 1.648, 10.339], [4.916, 0.304, 1.499], [5.629, 7.357, 7.641], [2.185, 4.402, 6.019], [7.092, 5.145, 2.449], [10.692, 5.15, 3.417], [6.313, 9.674, 4.883], [1.538, 3.806, 0.601], [3.34, 2.81, 8.697], [0.899, 8.889, 2.951], [4.415, 5.565, 10.66], [0.225, 1.961, 6.825], [11.073, 10.222, 8.306], [10.445, 8.099, 10.877], [3.324, 10.497, 7.147]], "W": [[10.377, 5.363, 8.114], [4.971, 7.721, 2.003], [10.341, 1.59, 2.478], [2.502, 1.291, 4.033], [6.92, 4.192, 9.202]]}}, "structure_relaxed_by_dft": {"cubic_cell_side_angstrom": 11.12, "positions_angstrom": {"In": [[5.628, 4.391, 6.094], [0.375, 7.509, 5.656], [9.563, 5.034, 0.091], [8.937, 7.9, 2.678]], "O": [[3.438, 5.03, 4.567], [0.636, 1.863, 1.19], [2.484, 3.41, 2.292], [10.881, 7.206, 3.45], [5.026, 8.418, 4.027], [4.159, 1.105, 7.99], [3.807, 0.049, 10.98], [2.347, 6.469, 6.47], [3.201, 0.645, 2.499], [10.091, 1.236, 5.554], [8.742, 5.738, 3.418], [10.947, 3.654, 10.365], [8.152, 9.11, 4.117], [5.749, 11.101, 3.432], [4.772, 3.776, 9.764], [0.996, 5.663, 8.271], [10.44, 3.156, 3.345], [4.0, 2.389, 4.293], [5.153, 10.745, 6.243], [2.78, 11.092, 5.152], [8.695, 4.651, 9.057], [5.131, 9.433, 1.662], [9.624, 0.01, 3.022], [0.789, 8.51, 7.507], [9.88, 6.554, 6.896], [6.713, 7.16, 2.271], [10.435, 1.13, 8.543], [1.604, 3.111, 7.706], [6.344, 2.971, 7.91], [7.36, 2.727, 10.18], [3.0, 9.434, 8.917], [3.581, 6.875, 2.817], [2.506, 5.26, 10.889], [10.555, 9.067, 1.525], [6.709, 8.129, 9.113], [6.44, 5.499, 10.404], [2.305, 9.244, 1.642], [10.349, 3.788, 7.188], [1.555, 2.598, 5.22], [0.695, 10.769, 10.223], [9.602, 9.288, 9.493], [0.77, 0.916, 3.41], [6.27, 2.427, 5.668], [8.059, 4.081, 1.153], [3.85, 3.953, 7.086], [1.303, 8.083, 10.275], [4.439, 7.444, 0.283], [0.524, 5.283, 5.115], [9.502, 1.53, 0.68], [10.23, 6.411, 9.74], [10.998, 9.458, 4.655], [4.06, 6.604, 8.845], [6.891, 8.649, 6.557], [6.104, 4.275, 3.917], [5.283, 6.442, 5.847], [5.613, 2.344, 2.098], [7.27, 0.121, 8.467], [5.137, 5.122, 1.57], [6.519, 5.443, 7.759], [6.696, 0.321, 0.626], [3.852, 8.48, 6.782], [9.504, 9.856, 6.984], [9.075, 7.01, 0.798], [1.403, 0.153, 7.337], [7.515, 0.229, 5.347], [2.037, 8.251, 4.497], [8.222, 2.076, 2.843], [0.116, 5.05, 1.494], [2.112, 2.356, 10.27]], "Sn": [[6.602, 1.682, 3.917], [7.906, 9.406, 8.21], [6.166, 1.088, 7.203], [2.295, 7.475, 8.375], [9.393, 10.575, 5.035], [3.644, 7.186, 4.962], [2.41, 9.816, 10.845], [4.22, 3.977, 2.996], [7.516, 2.05, 0.895], [0.057, 1.617, 10.351], [4.917, 0.309, 1.48], [5.618, 7.357, 7.622], [2.159, 4.417, 6.061], [7.08, 5.176, 2.446], [10.688, 5.165, 3.401], [6.303, 9.682, 4.868], [1.513, 3.796, 0.593], [3.343, 2.793, 8.714], [0.905, 8.919, 2.963], [4.408, 5.58, 10.657], [0.231, 1.949, 6.824], [11.067, 10.205, 8.301], [10.46, 8.081, 10.873], [3.324, 10.477, 7.142]], "W": [[10.35, 5.352, 8.108], [4.943, 7.732, 2.007], [10.329, 1.576, 2.492], [2.513, 1.304, 4.025], [6.884, 4.187, 9.203]]}}, "run_times": ["r²SCAN response to a field in our DFT code, 4 runs (98 to 102 atoms): 29 to 39 s each on one H100."]}